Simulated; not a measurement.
{"formula": "NdTiO3", "space_group": "Pnma", "property": "dielectric response", "method": {"name": "r²SCAN+U (U = 1.4 eV on Ti) finite displacements for the vibrations and the Born charges, by forces and Berry phases, and HSE06 perturbation theory for the electronic permittivity, at 0 K, in its magnetic order", "program": "our DFT code", "known_error": "In our tests of this method on magnetic insulators in which HSE06 gave a value, most of them with a U, the electronic permittivity was typically 5% from the measured one (12 crystals, whose mean errors reached 10%), and the static one typically 7% (15, many measured at room temperature, whose mean errors reached 21%), but no tested crystal had 4f in the core."}, "notes": ["Perturbation theory here doesn't take r²SCAN with spin, so the electronic permittivity is HSE06's, on the same structure.", "The indices and the reflectance, at normal incidence, hold well below the gap and above the vibrations, and the polarisability is by Clausius and Mossotti's relation. A single permittivity is a mean over directions, and the single index and the reflectance follow from the mean electronic permittivity. The principal indices are listed lowest first, and the birefringence is their spread.", "Tensors have x along a and y in the plane of a and b, and a Born tensor is that of the atom at its site's listed position, with a row for each direction of the field. An element's sites are numbered in the structure's order.", "The listed frequencies are harmonic, at Γ and transverse, with each degenerate set given once. Stability away from Γ wasn't calculated.", "The remaining notes are on the crystal's structure and ground state.", "Nd is calculated as trivalent, with its 4f electrons held in the core, so their moment and levels are left out. Its PAW file is pslibrary's, regenerated with an added f projector that was set by agreement with VASP.", "r²SCAN+U can choose the wrong magnetic order, or give one to a crystal that really has none.", "A U can give moments to a compound with one d electron that really has none, as it does the metal SrVO₃, and VO₂, whose ions really pair."], "caution": "Some of these results are doubtful; see the notes after them.", "structure": {"cell": {"a": 5.772, "b": 7.78, "c": 5.498}, "sites": [["Nd", "4c", 0.0661, 0.25, 0.4818], ["Ti", "4a", 0, 0, 0], ["O", "4c", 0.4742, 0.25, 0.6012], ["O", "8d", 0.1971, 0.5486, 0.7007]], "relaxed_in": "r²SCAN+U (U = 1.4 eV on Ti)", "starting_structure": "a calculated one from the Materials Project"}, "values": {"static_permittivity": 19.3, "electronic_permittivity": 4.97, "ionic_permittivity": 14.3, "refractive_index": 2.23, "principal_refractive_indices": [2.202, 2.242, 2.246], "birefringence": 0.044, "reflectance_below_the_gap": 0.145, "electronic_polarisability_Å3_per_formula_unit": 8.4, "static_permittivity_tensor": [[18.0, 0, 0], [0, 20.5, 0], [0, 0, 19.3]], "electronic_permittivity_tensor": [[5.03, 0, 0], [0, 4.85, 0], [0, 0, 5.04]], "born_charges_e": [{"site": "Nd", "mean": 4.13, "tensor": [[4.13, 0, 0.17], [0, 4.0, 0], [0.33, 0, 4.27]]}, {"site": "Ti", "mean": 3.72, "tensor": [[3.58, -0.16, -0.44], [-0.2, 3.9, -0.2], [-0.29, -0.06, 3.68]]}, {"site": "O1", "mean": -2.71, "tensor": [[-2.06, 0, -0.5], [0, -3.56, 0], [-0.48, 0, -2.51]]}, {"site": "O2", "mean": -2.57, "tensor": [[-2.83, 0.13, 0.54], [0.11, -2.17, 0.08], [0.59, 0.02, -2.72]]}], "infrared_active_frequencies_cm-1": [115, 123, 176, 185, 196, 203, 265, 290, 299, 321, 324, 333, 340, 341, 350, 360, 383, 403, 429, 469, 479, 495, 517, 522, 535], "permittivity_that_each_adds": [0.13, 0.03, 2.22, 1.9, 0.02, 1.25, 0.11, 0.27, 0.31, 1.07, 0.76, 0.18, 0.01, 0.28, 1.97, 1.21, 0.39, 0.89, 0.19, 0.07, 0.02, 0.36, 0.26, 0.4, 0.0], "other_optical_frequencies_cm-1": [96, 108, 108, 124, 136, 136, 161, 182, 196, 230, 240, 246, 264, 270, 287, 290, 306, 314, 343, 359, 362, 421, 427, 450, 470, 481, 488, 492, 509, 609, 634, 649], "highest_polar_longitudinal_frequency_cm-1": 681}, "ground_state": {"method": "r²SCAN+U", "program": "our DFT code", "energy_above_hull_meV_per_atom": 0, "magnetic_order_without_4f_moments": "ferromagnetic"}, "notes_on_the_results": {"notes": ["Of the 14.3 that the ions add to the mean permittivity, 2.22 comes from the vibration at 176 cm⁻¹ (kinetic energy 39% O, 36% Nd and 26% Ti), 1.97 from that at 350 cm⁻¹ (50% O and 50% Ti) and 1.90 from that at 185 cm⁻¹ (37% Nd, 34% O and 30% Ti). The lowest vibration that adds 0.1 or more is at 115 cm⁻¹ (84% Nd and 12% Ti), and adds 0.13. The polar vibrations' mean frequency, weighted by what each adds and taken over inverse squares, is 245 cm⁻¹.", "The lowest optical vibration's kinetic energy is 93% Nd, and the highest one's 100% O.", "Where the gap without exact exchange is narrow or closed, as it is here, HSE06's electronic permittivity can be far off.", "The structure's symmetry forbids piezoelectricity.", "For comparison, the crystal was relaxed again and calculated wholly in PBEsol, with a U of 4 eV on Ti. Its volume there is 0.5% smaller. Its gap on the k-mesh is then 2.12 eV. That gives a mean electronic permittivity of 5.30 and a static one of 19.0, with the lowest vibration at 97 cm⁻¹. That relaxation, and any run in PBEsol with phonons or Berry phases, count in this record's times, but not in its values.", "The remaining notes are on the crystal's structure and ground state.", "The lowest calculated mixture of competing phases rests on the fitted energy of Ti, with which that metal's compounds are usually off by 0.1 eV for each of its atoms, and seldom by over 0.3. Alloys and other metal-rich compounds of Ti are left out in r²SCAN+U, and one of them might lower the mixture."]}, "run_times": {"this_property": ["Our DFT code, r²SCAN+U finite-difference Γ-point phonons with their ground state (20 atoms, 96 k-points, spin-polarised): 12 min on 16 vCPUs (AMD EPYC).", "Our DFT code, r²SCAN+U single point with Berry-phase polarisation, 18 runs (20 atoms, 245 k-points, spin-polarised): 19 s to 1.9 min each on 16 vCPUs (AMD EPYC), summing to 20 min.", "Our DFT code, HSE06 single point (20 atoms, 36 k-points, spin-polarised): 3.4 min on 16 vCPUs (AMD EPYC).", "Our DFT code, HSE06 DFPT permittivity and Born charges with their ground state (20 atoms, 36 k-points, spin-polarised): 37 min on 32 vCPUs (AMD EPYC).", "Our DFT code, PBEsol+U single point, 5 runs (20 atoms, spin-polarised): from 12 s (24 k-points, light settings) to 63 s (160 k-points) on 4 vCPUs (AMD EPYC), summing to 2.0 min.", "Our DFT code, PBEsol+U search for the lowest filling of the orbitals, 2 runs (20 atoms, 18 k-points, spin-polarised, light settings): 18 to 74 s each on 4 vCPUs (AMD EPYC).", "Our DFT code, PBEsol+U relaxation (20 atoms, 36 k-points, spin-polarised, 7 steps): 43 s on 16 vCPUs (AMD EPYC).", "Our DFT code, PBEsol+U single point with band energies, 2 runs (20 atoms, 160 k-points, spin-polarised): 21 s (bands at 34 k-points) and 22 s (bands at 71 k-points) on 16 vCPUs (AMD EPYC).", "Our DFT code, PBEsol+U DFPT Γ-point phonons, permittivity and Born charges with their ground state (20 atoms, 72 k-points, 288-point k-mesh for the field's response in a reduced basis, spin-polarised): 17 min on 16 vCPUs (AMD EPYC).", "Together these used 34 vCPU-hours."]}}